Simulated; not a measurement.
{"material": "amorphous La₀.₈Al₀.₂O₁.₂₉N₀.₁₄ on Si₃Ge", "family": "amorphous insulators on silicon, germanium and other cubic channels", "design": {"channel": "Si3Ge", "host": "La", "guest": "Al", "share": 0.2, "nitrogen": 0.1}, "what": "one periodic stack of amorphous La₀.₈Al₀.₂O₁.₂₉N₀.₁₄ and Si₃Ge(001), with two interfaces", "formula": "Al9La36Ge24N7O73Si64", "method": "A stack is periodic, with two abrupt interfaces on Si₃Ge(001), and has no native oxide, interlayer, hydrogen or fixed charge. The insulator has just enough extra anions to take the electrons of the faces' cut bonds. The channel is an unstrained, ordered cell of eight atoms, and not a random alloy. The insulator was melted and quenched between the faces by the learned potential PET-MAD, with every mass set to 25 u, under restraints that keep the channel whole, its back bonds free of anions, the anions apart and the film unpolarised. Then r²SCAN relaxed it for up to about eight steps at one k-point, with the channel's inner planes held, and lined up the two sides by the potentials at their atoms. The insulator's edges are medians over 6 cells of the glass alone, which PET-MAD quenched and r²SCAN relaxed. They are from PBE0 with 1/ε∞ of exact exchange, in one snapshot of PET-MAD's zero-point and 300 K vibrations. The channel's edges are HSE06's at r²SCAN's lattice, with the valence edge raised as spin–orbit coupling raises r²SCAN's. The code is our DFT code, but for the channel's lattice and spin–orbit shift and the glass's ε∞, which are VASP's.", "check_against_measurements": {"summary": "This method failed its check, against internal photoemission from one group on 12 channels and photoemission from seven groups on silicon. Between channels, a change in the insulator's conduction edge over the channel's valence edge was 0.68 eV off (root mean square), where 0.5 was allowed and predicting no change gives 0.70. A change of insulator was 0.69 eV off for electrons, against 0.64, and 0.87 for holes, against 0.92. Without silica, both were about twice as far off as predicting no change. Against internal photoemission, the conduction edges of insulators other than silica lay 0.5 eV too low on silicon, on average, and 0.5 eV too high on germanium. Barriers for holes were 0.7 eV too high on average, and Al₂O₃'s and HfO₂'s on silicon 0.9 to 2.3 eV too high. Nine of the alloy channels weren't compared, SiGe among them. The channel's gap, which the barrier for electrons subtracts, is unchecked, as are the density, the permittivity and the bonds.", "properties": {}}, "caveats": ["The potential feels no long-range field, and it sets where the ions near the interface end up, and so the interface's dipole. Melting eight pairs again in r²SCAN moved their mean barriers by up to 0.7 eV, and the standard errors leave that out.", "A stack has a gap if r²SCAN gives it over 0.3 eV at its one k-point. The others are averaged in, and the mean is unsound if they are the majority.", "By our own rule, a cell is partly crystallised if its cations' strongest Bragg peak is over half a perfect crystal's. Glassy ones have 0.15 to 0.4 of it, and some lie between.", "The hybrid's gaps of these glasses can miss those of real films by about 2 eV either way. Silica's is 9.9 eV against a measured 8.9 (Afanas'ev and Stesmans, 2000)."], "against_photoemission": "This very pair wasn't compared. In the check's AlLaO₃ on Si, the insulator's conduction edge over the channel's valence edge is within 0.1 eV of one group's measured value, and the barrier for holes is 0.36 eV above what follows from that group's gap of the insulator. Nitrogen moves the valence edge, and this design may miss by another amount.", "this_stack": {"electron_barrier_ev": 1.69, "hole_barrier_ev": 1.569, "r2scan_gap_at_one_k_point_ev": 0.978}, "mean_of_all_stacks": {"electron_barrier_ev": 1.719, "hole_barrier_ev": 1.539, "percent_with_a_gap": 80.0}, "partly_crystallised": false, "strongest_bragg_peak_of_the_cations": 0.23, "mean_atom_of_the_channel_faces": {"bonds_to_insulator_anions": 2.062, "bonds_to_insulator_cations": 0.062, "bonds_along_the_face": 0.0, "share_with_under_four_bonds": 0.0}, "largest_force_left_ev_angstrom": 0.072, "quench_ps": 13.8, "structure_from_learned_potential": {"lattice_angstrom": [[10.99, 0.0, 0.0], [0.0, 10.99, 0.0], [0.0, 0.0, 32.119]], "sites_fractional": [["Si", 0.965, 0.9644, 0.431], ["Si", 0.2673, 0.2541, 0.4308], ["Si", 0.0283, 0.4998, 0.4294], ["Si", 0.2331, 0.7068, 0.4308], ["Si", 0.5172, 0.0106, 0.428], ["Si", 0.7138, 0.2215, 0.4296], ["Si", 0.4717, 0.4606, 0.4264], ["Si", 0.7652, 0.7623, 0.4229], ["Ge", 0.1249, 0.3571, 0.3862], ["Si", 0.3757, 0.1192, 0.3869], ["Ge", 0.1236, 0.864, 0.3906], ["Si", 0.3774, 0.6167, 0.3865], ["Ge", 0.6177, 0.3617, 0.3841], ["Si", 0.8715, 0.1214, 0.3895], ["Ge", 0.6202, 0.8703, 0.3835], ["Si", 0.8809, 0.6139, 0.3873], ["Si", 0.9941, 0.2419, 0.3434], ["Ge", 0.2459, 0.9966, 0.3442], ["Si", 0.9983, 0.7449, 0.3436], ["Ge", 0.2471, 0.4949, 0.3426], ["Si", 0.4927, 0.2419, 0.341], ["Ge", 0.7501, 0.0009, 0.3422], ["Si", 0.4954, 0.7438, 0.3422], ["Ge", 0.7479, 0.4975, 0.3431], ["Si", 0.1236, 0.1264, 0.2994], ["Si", 0.3764, 0.3736, 0.2994], ["Si", 0.1236, 0.6264, 0.2994], ["Si", 0.3764, 0.8736, 0.2994], ["Si", 0.6236, 0.1264, 0.2994], ["Si", 0.8764, 0.3736, 0.2994], ["Si", 0.6236, 0.6264, 0.2994], ["Si", 0.8764, 0.8736, 0.2994], ["Si", 0.9986, 0.0014, 0.2576], ["Si", 0.2514, 0.2486, 0.2576], ["Si", 0.9986, 0.5014, 0.2576], ["Si", 0.2514, 0.7486, 0.2576], ["Si", 0.4986, 0.0014, 0.2576], ["Si", 0.7514, 0.2486, 0.2576], ["Si", 0.4986, 0.5014, 0.2576], ["Si", 0.7514, 0.7486, 0.2576], ["Ge", 0.1236, 0.3736, 0.2148], ["Si", 0.3764, 0.1264, 0.2148], ["Ge", 0.1236, 0.8736, 0.2148], ["Si", 0.3764, 0.6264, 0.2148], ["Ge", 0.6236, 0.3736, 0.2148], ["Si", 0.8764, 0.1264, 0.2148], ["Ge", 0.6236, 0.8736, 0.2148], ["Si", 0.8764, 0.6264, 0.2148], ["Si", 0.9986, 0.2486, 0.1711], ["Ge", 0.2514, 0.0014, 0.1711], ["Si", 0.9986, 0.7486, 0.1711], ["Ge", 0.2514, 0.5014, 0.1711], ["Si", 0.4986, 0.2486, 0.1711], ["Ge", 0.7514, 0.0014, 0.1711], ["Si", 0.4986, 0.7486, 0.1711], ["Ge", 0.7514, 0.5014, 0.1711], ["Si", 0.1236, 0.1264, 0.1283], ["Si", 0.3764, 0.3736, 0.1283], ["Si", 0.1236, 0.6264, 0.1283], ["Si", 0.3764, 0.8736, 0.1283], ["Si", 0.6236, 0.1264, 0.1283], ["Si", 0.8764, 0.3736, 0.1283], ["Si", 0.6236, 0.6264, 0.1283], ["Si", 0.8764, 0.8736, 0.1283], ["Si", 0.9959, 0.0047, 0.0886], ["Si", 0.2557, 0.2498, 0.0866], ["Si", 0.9969, 0.5051, 0.0856], ["Si", 0.2538, 0.7476, 0.0866], ["Si", 0.498, 0.0052, 0.0849], ["Si", 0.7461, 0.2562, 0.0851], ["Si", 0.5046, 0.4974, 0.0855], ["Si", 0.7493, 0.7512, 0.0856], ["Ge", 0.1266, 0.3768, 0.0446], ["Si", 0.3927, 0.147, 0.0418], ["Ge", 0.119, 0.8735, 0.0485], ["Si", 0.392, 0.6354, 0.044], ["Ge", 0.6104, 0.3633, 0.0376], ["Si", 0.8836, 0.1385, 0.0456], ["Ge", 0.6188, 0.8736, 0.041], ["Si", 0.8774, 0.6328, 0.0421], ["Si", 0.0264, 0.2364, 0.0009], ["Ge", 0.2401, 0.0196, 0.0121], ["Si", 0.9852, 0.7776, 0.0011], ["Ge", 0.2718, 0.4997, 0.0042], ["Si", 0.4723, 0.2669, 0.9767], ["Ge", 0.7715, 0.9969, 0.0045], ["Si", 0.5221, 0.73, 0.9936], ["Ge", 0.7358, 0.5171, 0.9992], ["La", 0.3812, 0.5861, 0.6847], ["O", 0.4006, 0.1687, 0.9473], ["La", 0.5092, 0.3169, 0.867], ["O", 0.7892, 0.0853, 0.5416], ["La", 0.9401, 0.2056, 0.4995], ["N", 0.8813, 0.846, 0.6238], ["O", 0.692, 0.1396, 0.6902], ["Al", 0.6483, 0.4195, 0.6004], ["O", 0.0483, 0.2605, 0.5529], ["O", 0.3353, 0.0384, 0.5468], ["O", 0.0693, 0.323, 0.6891], ["O", 0.1839, 0.6588, 0.6865], ["La", 0.0033, 0.5312, 0.9243], ["La", 0.5238, 0.9862, 0.9241], ["La", 0.997, 0.3387, 0.6186], ["La", 0.0641, 0.5225, 0.7272], ["La", 0.0287, 0.0657, 0.817], ["O", 0.384, 0.3953, 0.9752], ["La", 0.2072, 0.8657, 0.7244], ["O", 0.6976, 0.6625, 0.8105], ["O", 0.0085, 0.0045, 0.4786], ["O", 0.8363, 0.1309, 0.784], ["La", 0.1806, 0.3727, 0.8294], ["O", 0.29, 0.7547, 0.476], ["O", 0.4783, 0.5241, 0.8996], ["O", 0.0662, 0.5333, 0.5882], ["O", 0.4596, 0.9503, 0.4715], ["La", 0.2345, 0.8038, 0.915], ["O", 0.2768, 0.9552, 0.964], ["N", 0.4617, 0.2801, 0.5236], ["O", 0.8836, 0.8806, 0.9866], ["O", 0.4359, 0.5674, 0.5388], ["La", 0.1036, 0.613, 0.5207], ["O", 0.1997, 0.1662, 0.8454], ["La", 0.2096, 0.1284, 0.9158], ["O", 0.5899, 0.2882, 0.9468], ["N", 0.9353, 0.1274, 0.6411], ["O", 0.8744, 0.6803, 0.8939], ["La", 0.2693, 0.2522, 0.5472], ["O", 0.7384, 0.0503, 0.9534], ["Al", 0.4165, 0.5634, 0.5932], ["N", 0.1264, 0.6073, 0.4451], ["O", 0.915, 0.6553, 0.6956], ["La", 0.7412, 0.1138, 0.6157], ["O", 0.9795, 0.4383, 0.4739], ["O", 0.7814, 0.3583, 0.6244], ["O", 0.2371, 0.5578, 0.9516], ["O", 0.2652, 0.4394, 0.7402], ["O", 0.9545, 0.9274, 0.7019], ["O", 0.0986, 0.8192, 0.5426], ["La", 0.2433, 0.2225, 0.7133], ["La", 0.5664, 0.1076, 0.5191], ["O", 0.7082, 0.372, 0.8645], ["La", 0.7806, 0.518, 0.4886], ["O", 0.7065, 0.7886, 0.6954], ["O", 0.5614, 0.281, 0.6149], ["N", 0.5622, 0.5478, 0.6256], ["Al", 0.406, 0.3049, 0.6286], ["La", 0.2236, 0.9533, 0.4958], ["O", 0.7857, 0.3717, 0.7328], ["O", 0.3113, 0.8247, 0.8078], ["O", 0.6688, 0.8593, 0.8882], ["O", 0.4631, 0.7816, 0.9513], ["La", 0.6541, 0.7616, 0.6171], ["Al", 0.3489, 0.4716, 0.9242], ["La", 0.6228, 0.3349, 0.6913], ["O", 0.5514, 0.1095, 0.8617], ["O", 0.8598, 0.8628, 0.4447], ["La", 0.1046, 0.7096, 0.6224], ["O", 0.9011, 0.8943, 0.8302], ["La", 0.8524, 0.3461, 0.81], ["O", 0.3368, 0.6906, 0.6137], ["Al", 0.3955, 0.4551, 0.7721], ["Al", 0.2304, 0.6874, 0.8138], ["O", 0.6324, 0.6379, 0.9785], ["La", 0.3675, 0.0348, 0.8163], ["La", 0.792, 0.2598, 0.9222], ["O", 0.6598, 0.4476, 0.5458], ["O", 0.3438, 0.5729, 0.8065], ["La", 0.8785, 0.8626, 0.5372], ["N", 0.6199, 0.1114, 0.4467], ["O", 0.5218, 0.5139, 0.7432], ["O", 0.1435, 0.9193, 0.6453], ["O", 0.6922, 0.7018, 0.4618], ["O", 0.4164, 0.768, 0.719], ["O", 0.2108, 0.1907, 0.4727], ["O", 0.1189, 0.6949, 0.7747], ["La", 0.4997, 0.7378, 0.7867], ["O", 0.3598, 0.3702, 0.4415], ["O", 0.1843, 0.0467, 0.7617], ["La", 0.7435, 0.5941, 0.7405], ["O", 0.0431, 0.2819, 0.7835], ["O", 0.1247, 0.1287, 0.9896], ["O", 0.0502, 0.7335, 0.9588], ["O", 0.9091, 0.5365, 0.7787], ["O", 0.7996, 0.4844, 0.949], ["O", 0.1521, 0.6646, 0.8614], ["La", 0.8856, 0.914, 0.9074], ["La", 0.6646, 0.6398, 0.8939], ["N", 0.5432, 0.947, 0.7811], ["O", 0.9014, 0.6612, 0.5201], ["La", 0.5573, 0.9615, 0.7078], ["O", 0.336, 0.425, 0.6019], ["O", 0.9879, 0.2986, 0.9574], ["O", 0.411, 0.3285, 0.6828], ["O", 0.3019, 0.1864, 0.6204], ["O", 0.4055, 0.3195, 0.8008], ["O", 0.09, 0.9544, 0.8955], ["O", 0.3498, 0.9662, 0.8845], ["Al", 0.5136, 0.432, 0.5202], ["O", 0.87, 0.121, 0.8746], ["La", 0.3407, 0.9793, 0.6205], ["La", 0.7081, 0.0034, 0.8243], ["La", 0.945, 0.692, 0.8253], ["O", 0.7619, 0.2964, 0.4708], ["O", 0.6503, 0.8059, 0.5464], ["La", 0.5118, 0.7385, 0.4976], ["La", 0.9017, 0.1763, 0.7163], ["Al", 0.9875, 0.9714, 0.6474], ["O", 0.5417, 0.5022, 0.4699], ["Al", 0.864, 0.8036, 0.6822], ["O", 0.5613, 0.9486, 0.629], ["O", 0.9936, 0.4279, 0.8632], ["O", 0.3532, 0.0235, 0.6934], ["O", 0.2858, 0.3583, 0.8936]]}, "structure_after_r2scan": {"lattice_angstrom": [[10.99, 0.0, 0.0], [0.0, 10.99, 0.0], [0.0, 0.0, 32.119]], "sites_fractional": [["Si", 0.9634, 0.9665, 0.4289], ["Si", 0.2656, 0.2553, 0.4292], ["Si", 0.0251, 0.5031, 0.4285], ["Si", 0.2297, 0.7084, 0.4296], ["Si", 0.5163, 0.0114, 0.4266], ["Si", 0.7119, 0.2226, 0.4285], ["Si", 0.4698, 0.4624, 0.4257], ["Si", 0.7648, 0.7619, 0.421], ["Ge", 0.1222, 0.3591, 0.3858], ["Si", 0.3755, 0.1202, 0.386], ["Ge", 0.123, 0.8656, 0.3898], ["Si", 0.376, 0.6191, 0.386], ["Ge", 0.6167, 0.3639, 0.3837], ["Si", 0.8698, 0.1237, 0.3886], ["Ge", 0.6188, 0.8698, 0.3827], ["Si", 0.881, 0.6152, 0.386], ["Si", 0.9939, 0.2422, 0.3426], ["Ge", 0.2461, 0.9972, 0.3435], ["Si", 0.9989, 0.7457, 0.3428], ["Ge", 0.247, 0.4951, 0.3424], ["Si", 0.4931, 0.2427, 0.3405], ["Ge", 0.7493, 0.0009, 0.3417], ["Si", 0.4948, 0.7435, 0.3414], ["Ge", 0.7478, 0.498, 0.3426], ["Si", 0.1236, 0.1264, 0.2994], ["Si", 0.3764, 0.3736, 0.2994], ["Si", 0.1236, 0.6264, 0.2994], ["Si", 0.3764, 0.8736, 0.2994], ["Si", 0.6236, 0.1264, 0.2994], ["Si", 0.8764, 0.3736, 0.2994], ["Si", 0.6236, 0.6264, 0.2994], ["Si", 0.8764, 0.8736, 0.2994], ["Si", 0.9986, 0.0014, 0.2576], ["Si", 0.2514, 0.2486, 0.2576], ["Si", 0.9986, 0.5014, 0.2576], ["Si", 0.2514, 0.7486, 0.2576], ["Si", 0.4986, 0.0014, 0.2576], ["Si", 0.7514, 0.2486, 0.2576], ["Si", 0.4986, 0.5014, 0.2576], ["Si", 0.7514, 0.7486, 0.2576], ["Ge", 0.1236, 0.3736, 0.2148], ["Si", 0.3764, 0.1264, 0.2148], ["Ge", 0.1236, 0.8736, 0.2148], ["Si", 0.3764, 0.6264, 0.2148], ["Ge", 0.6236, 0.3736, 0.2148], ["Si", 0.8764, 0.1264, 0.2148], ["Ge", 0.6236, 0.8736, 0.2148], ["Si", 0.8764, 0.6264, 0.2148], ["Si", 0.9986, 0.2486, 0.1711], ["Ge", 0.2514, 0.0014, 0.1711], ["Si", 0.9986, 0.7486, 0.1711], ["Ge", 0.2514, 0.5014, 0.1711], ["Si", 0.4986, 0.2486, 0.1711], ["Ge", 0.7514, 0.0014, 0.1711], ["Si", 0.4986, 0.7486, 0.1711], ["Ge", 0.7514, 0.5014, 0.1711], ["Si", 0.1236, 0.1264, 0.1283], ["Si", 0.3764, 0.3736, 0.1283], ["Si", 0.1236, 0.6264, 0.1283], ["Si", 0.3764, 0.8736, 0.1283], ["Si", 0.6236, 0.1264, 0.1283], ["Si", 0.8764, 0.3736, 0.1283], ["Si", 0.6236, 0.6264, 0.1283], ["Si", 0.8764, 0.8736, 0.1283], ["Si", 0.9967, 0.0038, 0.088], ["Si", 0.2554, 0.251, 0.0862], ["Si", 0.9984, 0.504, 0.0863], ["Si", 0.2518, 0.7487, 0.087], ["Si", 0.4974, 0.0068, 0.0849], ["Si", 0.7459, 0.2553, 0.0853], ["Si", 0.505, 0.497, 0.0865], ["Si", 0.7486, 0.7519, 0.0859], ["Ge", 0.1246, 0.3766, 0.0441], ["Si", 0.3911, 0.1464, 0.0407], ["Ge", 0.1186, 0.8715, 0.0472], ["Si", 0.3889, 0.6336, 0.0458], ["Ge", 0.6103, 0.3632, 0.0382], ["Si", 0.8819, 0.1377, 0.045], ["Ge", 0.6181, 0.8758, 0.0416], ["Si", 0.8793, 0.6325, 0.0437], ["Si", 0.0264, 0.2347, 0.0004], ["Ge", 0.2414, 0.0177, 0.0121], ["Si", 0.981, 0.7758, 0.0014], ["Ge", 0.272, 0.4982, 0.0054], ["Si", 0.4708, 0.2668, 0.9773], ["Ge", 0.7696, 0.996, 0.0042], ["Si", 0.5199, 0.7287, 0.9969], ["Ge", 0.7403, 0.5137, 0.0025], ["La", 0.3773, 0.5823, 0.6844], ["O", 0.4019, 0.1787, 0.9426], ["La", 0.5018, 0.3086, 0.8709], ["O", 0.783, 0.0867, 0.5403], ["La", 0.9337, 0.2058, 0.4992], ["N", 0.8693, 0.8515, 0.62], ["O", 0.6817, 0.1326, 0.6887], ["Al", 0.6373, 0.4209, 0.6011], ["O", 0.0423, 0.2688, 0.5517], ["O", 0.3284, 0.0416, 0.5454], ["O", 0.0617, 0.322, 0.6884], ["O", 0.1814, 0.6555, 0.6886], ["La", 0.0013, 0.5313, 0.9215], ["La", 0.5181, 0.9819, 0.9241], ["La", 0.9875, 0.3404, 0.6183], ["La", 0.0578, 0.5186, 0.7278], ["La", 0.0215, 0.0638, 0.8177], ["O", 0.3817, 0.396, 0.9755], ["La", 0.2089, 0.8634, 0.7262], ["O", 0.7058, 0.6957, 0.7938], ["O", 0.0054, 0.0084, 0.4763], ["O", 0.8283, 0.1194, 0.7834], ["La", 0.1726, 0.3708, 0.8285], ["O", 0.2881, 0.7576, 0.4742], ["O", 0.4702, 0.5208, 0.9007], ["O", 0.0585, 0.5369, 0.5884], ["O", 0.4557, 0.9511, 0.4694], ["La", 0.2272, 0.8025, 0.917], ["O", 0.2868, 0.9603, 0.9637], ["N", 0.4564, 0.2827, 0.522], ["O", 0.8784, 0.8775, 0.9873], ["O", 0.4289, 0.5721, 0.5381], ["La", 0.0963, 0.6153, 0.5212], ["O", 0.1958, 0.1644, 0.8455], ["La", 0.2039, 0.1307, 0.9163], ["O", 0.5944, 0.2879, 0.9499], ["N", 0.9246, 0.1293, 0.639], ["O", 0.8627, 0.6744, 0.8933], ["La", 0.2634, 0.2554, 0.5458], ["O", 0.7355, 0.0453, 0.9527], ["Al", 0.405, 0.5664, 0.5923], ["N", 0.1251, 0.6077, 0.4443], ["O", 0.9134, 0.6576, 0.6896], ["La", 0.7313, 0.1124, 0.6145], ["O", 0.9731, 0.4416, 0.4722], ["O", 0.7707, 0.3615, 0.6251], ["O", 0.2338, 0.5615, 0.954], ["O", 0.2539, 0.4252, 0.7457], ["O", 0.9361, 0.9299, 0.6988], ["O", 0.0927, 0.8224, 0.54], ["La", 0.2313, 0.2195, 0.7137], ["La", 0.559, 0.1095, 0.5181], ["O", 0.7001, 0.3663, 0.8652], ["La", 0.7753, 0.518, 0.4891], ["O", 0.6963, 0.7849, 0.69], ["O", 0.55, 0.2823, 0.615], ["N", 0.5493, 0.549, 0.6256], ["Al", 0.394, 0.3077, 0.6281], ["La", 0.2183, 0.9529, 0.4949], ["O", 0.772, 0.3553, 0.7327], ["O", 0.2939, 0.8242, 0.8037], ["O", 0.6593, 0.8487, 0.8889], ["O", 0.4675, 0.7726, 0.9525], ["La", 0.6384, 0.7625, 0.6142], ["Al", 0.3387, 0.472, 0.9249], ["La", 0.6112, 0.3272, 0.6915], ["O", 0.5496, 0.1018, 0.8617], ["O", 0.8581, 0.8647, 0.4418], ["La", 0.0946, 0.7072, 0.6255], ["O", 0.9009, 0.8889, 0.8319], ["La", 0.8396, 0.339, 0.8084], ["O", 0.326, 0.6925, 0.6133], ["Al", 0.3893, 0.4527, 0.7746], ["Al", 0.2188, 0.6856, 0.8151], ["O", 0.6311, 0.6341, 0.9839], ["La", 0.3628, 0.0323, 0.8168], ["La", 0.7909, 0.2543, 0.9216], ["O", 0.6525, 0.4497, 0.5464], ["O", 0.3352, 0.5738, 0.8072], ["La", 0.872, 0.8643, 0.5372], ["N", 0.6189, 0.1117, 0.4451], ["O", 0.5117, 0.5125, 0.744], ["O", 0.1319, 0.9198, 0.6442], ["O", 0.6915, 0.7002, 0.4595], ["O", 0.4132, 0.7654, 0.7183], ["O", 0.2069, 0.193, 0.4709], ["O", 0.1042, 0.6809, 0.7772], ["La", 0.492, 0.736, 0.7863], ["O", 0.3575, 0.3719, 0.4396], ["O", 0.1713, 0.0469, 0.7597], ["La", 0.7357, 0.593, 0.7336], ["O", 0.0323, 0.278, 0.7838], ["O", 0.1255, 0.1269, 0.9904], ["O", 0.0406, 0.7326, 0.9579], ["O", 0.8926, 0.5285, 0.7742], ["O", 0.7976, 0.485, 0.9513], ["O", 0.1471, 0.6658, 0.864], ["La", 0.8825, 0.9061, 0.9074], ["La", 0.6535, 0.636, 0.9063], ["N", 0.5318, 0.9452, 0.7801], ["O", 0.8943, 0.6614, 0.5202], ["La", 0.5486, 0.9567, 0.7063], ["O", 0.3268, 0.4267, 0.5999], ["O", 0.9895, 0.2914, 0.9556], ["O", 0.3972, 0.3339, 0.6821], ["O", 0.2909, 0.1893, 0.6192], ["O", 0.4074, 0.3205, 0.8045], ["O", 0.0856, 0.956, 0.8994], ["O", 0.3457, 0.9558, 0.8836], ["Al", 0.5072, 0.4363, 0.5202], ["O", 0.8661, 0.1181, 0.8738], ["La", 0.3281, 0.982, 0.6194], ["La", 0.7018, 0.9887, 0.823], ["La", 0.9227, 0.6831, 0.8228], ["O", 0.7593, 0.2977, 0.4697], ["O", 0.6419, 0.8108, 0.5434], ["La", 0.508, 0.7401, 0.4947], ["La", 0.8901, 0.1674, 0.7156], ["Al", 0.9771, 0.973, 0.6451], ["O", 0.537, 0.5047, 0.4696], ["Al", 0.8531, 0.8041, 0.6779], ["O", 0.5458, 0.9475, 0.6272], ["O", 0.9829, 0.4331, 0.8598], ["O", 0.3455, 0.021, 0.6931], ["O", 0.2641, 0.3639, 0.8955]]}, "definitions": "The barrier for holes is the channel's valence edge less the insulator's, and that for electrons is the insulator's conduction edge less the channel's. By our own rule, the glass's valence edge passes over one filled level for every 20 anions, which in oxides usually puts it 0.2 to 0.7 eV under the highest, and with nitrogen can put it further. Its conduction edge passes over up to as many empty levels that are spread over fewer than ten atoms.", "run_times": ["r²SCAN and HSE06 on the channel's crystal in our DFT code (8 atoms): 120 s on 16 vCPUs (Intel Xeon).", "melt, quench and vibrations of the glass with PET-MAD, 6 runs (97 atoms): 1,445 to 1,793 s each on 4 vCPUs (AMD EPYC).", "r²SCAN relaxation of the glass in our DFT code, 6 runs (97 atoms): 278 to 640 s each on 16 vCPUs (AMD EPYC, Intel Xeon).", "levels of the glass in our DFT code, once with HSE06 and twice with dielectric-dependent PBE0, 6 runs (97 atoms): 256 to 972 s each on 16 vCPUs (AMD EPYC, Intel Xeon).", "melt and quench of the insulator on the channel with PET-MAD, 10 runs (213 atoms): 917 to 1,190 s each on 16 vCPUs (AMD EPYC, Intel Xeon).", "r²SCAN relaxation of the stack in our DFT code, 10 runs (213 atoms): 337 to 644 s each on 16 vCPUs (Intel Xeon)."]}